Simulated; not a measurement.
{"formula": "AlS", "space_group": "C2/m", "property": "band gap", "method": {"name": "HSE06, without phonons or spin–orbit coupling, but for the values that name the coupling", "program": "dft", "known_error": "In our tests on 150 semiconductors to which it gave 1 to 4 eV, HSE06 missed the measured gap by 0.3 eV on average, and was up to about 1 eV too narrow in ionic ones."}, "notes": ["HSE06's band edges were sought on its k-mesh, at points where the ground state's bands lie at or near their edges, and where its own levels pointed to a narrower gap. So a place that symmetry doesn't fix is usually taken from those bands, and is only rough.", "Coordinates of k are in the reciprocal axes of the conventional cell."], "caution": "The crystal's structure or ground state is in some doubt; see the notes after the results.", "structure": {"cell": {"a": 16.025, "b": 3.6, "c": 9.555, "beta": 106.66}, "sites": [["Al", "4i", 0.0748, 0, 0.0961], ["Al", "4i", 0.2365, 0, 0.7065], ["Al", "4i", 0.3471, 0, 0.5618], ["S", "4i", 0.064, 0, 0.3333], ["S", "4i", 0.3555, 0, 0.3229], ["S", "4i", 0.3383, 0, 0.9316]], "relaxed_in": "r²SCAN+rVV10", "starting_structure": "a calculated one from the Alexandria database"}, "values": {"band_gap_eV": 2.1, "gap_type": "indirect", "valence_top_at": "near k = (0.97, 0, −0.31)", "conduction_bottom_at": "near k = (0.02, 0.43, 0.48)", "least_direct_gap_eV": 2.35, "least_direct_gap_at": "near k = (1.06, 0, −0.33)", "band_gap_with_spin_orbit_eV": 2.1}, "ground_state": {"method": "r²SCAN+rVV10", "program": "dft", "energy_above_hull_meV_per_atom": 81, "band_gap_eV": 1.64, "magnetic_order": "none"}, "notes_on_the_results": {"notes": ["Spin–orbit coupling doesn't change the gap in r²SCAN on this structure, and so is taken not to change HSE06's.", "The remaining notes are on the crystal's structure and ground state.", "Another structure of this formula, one built by analogy with a form of GaS, in space group P6_3/mmc, lies 41 meV per atom below the crystal."]}, "run_times": {"this_property": ["HSE06 single point with band energies (12 atoms, 60 k-points, bands at 7 k-points): 18 s on 16 vCPUs (AMD EPYC).", "r²SCAN single point, 2 runs (12 atoms): 7 s (60 k-points) and 11 s (180 k-points) on 4 vCPUs (AMD EPYC).", "r²SCAN single point with band energies, 2 runs (12 atoms, 60 k-points): 5 s (bands at 53 k-points) and 8 s (bands at 90 k-points) on 16 vCPUs (AMD EPYC).", "r²SCAN single point with band energies, 2 runs (12 atoms, 60 k-points): 7 s (bands at 11 k-points) and 10 s (bands at 37 k-points) on 4 vCPUs (AMD EPYC).", "r²SCAN+SOC single point with band energies (12 atoms, 60 k-points, with a search for the band edges over many further k-points): 10 s on 16 vCPUs (AMD EPYC).", "Together these used 13 vCPU-minutes.", "Of these, the runs added for a study of the band edges with spin–orbit coupling (methods run: r²SCAN, r²SCAN+SOC) used 8.5 vCPU-minutes.", "A calculation may also rest on runs that weren't added for it."]}}